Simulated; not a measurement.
{"formula": "TlRhF4", "space_group": "C2/c", "property": "elastic stiffness", "method": {"name": "r²SCAN, from the stresses under strains of about 1% with the atoms relaxed, at 0 K", "program": "dft", "known_error": "In our tests of r²SCAN on semiconductors and insulators without moments, the bulk modulus was typically 6% from the measured one (167 crystals), and the shear modulus 4%, mostly too high (57)."}, "notes": ["The constants are the independent ones, in Voigt's notation, with x along a and y in the plane of a and b.", "The first three moduli are a polycrystal's, as Hill's means of Reuss's and Voigt's bounds, and they give the sound speeds and the Debye temperature. The hydrostatic bulk modulus is a single crystal's, in the limit of zero pressure. The minimum conductivity is Cahill's estimate of what vibrations alone would carry in the same solid fully disordered, at high temperature, and isn't the crystal's.", "An elastically stable crystal can still have unstable vibrations.", "The values leave out spin–orbit coupling.", "The remaining notes are on the crystal's structure and ground state.", "In our tests on compounds of Rh, Ir, Pd, Pt or Au with oxygen or a halogen, the gap in r²SCAN was typically 30 to 50% narrower than HSE06's, which may itself be too wide."], "caution": "Some of these results are doubtful; see the notes after them.", "structure": {"cell": {"a": 14.154, "b": 5.191, "c": 5.206, "beta": 111.45}, "sites": [["Tl", "4e", 0, 0.2325, 0.25], ["Rh", "4c", 0.25, 0.25, 0], ["F", "8f", 0.1062, 0.3468, 0.8919], ["F", "8f", 0.2095, 0.0772, 0.6339]], "relaxed_in": "r²SCAN", "starting_structure": "a calculated one from the Open Quantum Materials Database"}, "values": {"bulk_modulus_GPa": 48.6, "shear_modulus_GPa": 19.8, "young_modulus_GPa": 52.4, "poisson_ratio": 0.32, "elastically_stable": true, "elastic_constants_GPa": {"C11": 78.3, "C12": 29.3, "C13": 38.3, "C22": 71.1, "C23": 47.5, "C33": 58.4, "C44": 49.2, "C55": 23.9, "C66": 26.5, "C15": 12.9, "C25": -4.6, "C35": -9.7, "C46": -12.1}, "density_g_per_cm3": 7.15, "hydrostatic_bulk_modulus_GPa": 48.6, "bulk_modulus_bounds_GPa": [48.6, 48.6], "shear_modulus_bounds_GPa": [13.6, 26.1], "universal_anisotropy_index": 4.6, "bulk_over_shear_modulus": 2.45, "young_moduli_along_x_y_z_GPa": [35.8, 31.4, 15.6], "linear_compressibilities_along_x_y_z_per_TPa": [6.26, 5.99, 8.34], "longitudinal_sound_speed_km_per_s": 3.24, "transverse_sound_speed_km_per_s": 1.67, "mean_sound_speed_km_per_s": 1.87, "debye_temperature_K": 226, "minimum_lattice_thermal_conductivity_W_per_m_K": 0.61}, "ground_state": {"method": "r²SCAN", "program": "dft", "energy_above_hull_meV_per_atom": 0, "magnetic_order": "none"}, "notes_on_the_results": {"notes": ["The crystal is so anisotropic that its polycrystal's shear modulus, and what follows from that, is only a rough guide."]}, "run_times": {"this_property": ["r²SCAN relaxation in a fixed cell for the elastic constants, 9 runs (12 atoms, 120 k-points): from 5 s (4 steps) to 30 s (3 steps) on 16 vCPUs, summing to 2.2 min."]}}